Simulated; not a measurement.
{"formula": "YMg2Pd5", "space_group": "I4/mmm", "property": "electron–phonon coupling and superconductivity", "method": {"name": "Harmonic phonons and their coupling to the electrons by linear response in r²SCAN, without spin–orbit coupling, and then the isotropic Eliashberg equations, with an assumed μ* of 0.13, the conventional value (arXiv:cond-mat/9604124), which we take at the phonons' root mean square energy", "program": "dft", "known_error": "In our tests on 39 superconductors it gave 0.3 to 5.5 times the measured transition temperature, and typically 1.3 times, on 20 its λ was typically 1.5 times the value inferred from experiment, and a few metals that hardly superconduct, or don't, got transitions of up to 12 K."}, "notes": ["The mesh of phonons stands for a supercell 12 Å wide. The electrons' smearing of 0.4 eV, with which the phonons were calculated, can hide a weak charge-density wave. For the sums over the Fermi surface, the phonons and their coupling were interpolated onto a much denser mesh.", "A transition temperature of zero means that none was found down to 0.1 K."], "caution": "Some of these results are doubtful; see the notes after them.", "values": {"electron_phonon_coupling_lambda": 0.15, "lambda_by_the_element_that_moves": {"Y": 0.02, "Mg": 0.02, "Pd": 0.11}, "three_lowest_branches_share_of_lambda_percent": 27, "most_strongly_coupled_share_of_the_zone_that_gives_half_of_lambda_percent": 47, "superconducting_temperature_K": 0.0, "superconducting_temperature_at_other_mu_star_K": {"0.10": 0, "0.16": 0}, "superconducting_temperature_anisotropic_K": 0.0, "sommerfeld_coefficient_with_phonon_enhancement_mJ_per_K2_per_mol_of_formula_units": 6.1, "states_of_both_spins_at_fermi_level_per_eV_per_atom": 0.28, "plasma_energy_eV": 4.5, "root_mean_square_fermi_speed_1e6_m_per_s": 0.67, "coupling_weighted_logarithmic_mean_phonon_energy_meV": 14, "coupling_weighted_root_mean_square_phonon_energy_meV": 18, "lambda_times_mean_square_phonon_energy_meV2": 45, "phonon_energy_below_which_half_of_lambda_lies_meV": 14, "highest_phonon_energy_meV": 43}, "structure": {"cell": {"a": 4.199, "c": 14.925}, "sites": [["Y", "2a", 0, 0, 0], ["Mg", "4e", 0, 0, 0.2519], ["Pd", "2b", 0, 0, 0.5], ["Pd", "8g", 0, 0.5, 0.1358]], "relaxed_in": "r²SCAN", "starting_structure": "a calculated one from the Alexandria database"}, "ground_state": {"method": "r²SCAN", "program": "dft", "energy_above_hull_meV_per_atom": 24, "magnetic_order": "none"}, "notes_on_the_results": {"notes": ["With an eighth of the points on the mesh for the Fermi surface, λ comes out within 1%. The full mesh's density of states is within 3% of the converged one. The phonons' own mesh wasn't refined. The phonons were calculated directly at none of the wavevectors that would double the primitive cell, so an instability there could be missed."]}, "run_times": {"this_property": ["r²SCAN single point, 2 runs (8 atoms): 9 s (64 k-points) and 18 s (800 k-points) on 4 vCPUs (Intel Xeon).", "r²SCAN relaxation (8 atoms, 400 k-points, 5 steps): 16 s on 4 vCPUs (Intel Xeon).", "r²SCAN DFPT electron–phonon coupling with its ground state, Boltzmann resistivity and Eliashberg equations (8 atoms, 243 k-points, 9-point q-mesh, 4,608-point fine k- and q-mesh): 15 min on 60 vCPUs (Intel Xeon).", "Together these used 15 vCPU-hours."]}}